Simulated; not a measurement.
{"formula": "Sn2O(CN2)", "space_group": "Pccn", "property": "point defect", "of": {"defect": "Sb on Sn's site"}, "method": {"name": "HSE06 supercell at one k-point, with the atoms held where r²SCAN left them after a search in PBEsol, and corrected for its size", "program": "VASP 6.6.1, with our DFT code for the band gap and the permittivities, and pydefect 0.10.1 for the correction"}, "notes": ["Charges from +1 to −3 were calculated, in a supercell of 96 atoms whose images lie 11.1 Å apart. There, at one mean-value k-point, away from Γ, VASP relaxed 17 defect structures with PBEsol, and then, with r²SCAN, the best at each charge that the defect held. A relaxation stops, often at its first step in the second functional, once it is predicted to gain under 4 meV more in the first or 8 meV in the second, and that gain is counted. One that runs out of steps may have up to 50 meV left. The size correction (after Kumagai and Oba) uses a static permittivity of 12 to 69 by axis.", "VASP then ran HSE06 on six of the defect's structures and on the perfect cell, with the atoms held. Those are the states that were stable in r²SCAN or might become so, and the hybrid hasn't tested any other charge. The valence-band top is the perfect cell's highest level, moved by r²SCAN's step from its k-point to the true top, and the gap of 2.0 eV is HSE06's by our DFT code. These values leave out spin–orbit coupling, which hardly changes the ground state's gap.", "Only the nearest neighbours are listed, so longer bonds may be left out.", "The remaining notes are on the crystal's structure and ground state.", "The gap in r²SCAN is typically 20 to 30% too narrow, by our tests."], "values": {"host_band_gap_eV": 2.0, "stable_charges": [1, -3], "further_charges_may_be_stable": true, "transition_levels": [{"charges": "+1/-3", "above_valence_band_eV": 1.47, "below_conduction_band_eV": 0.52}]}, "structure": {"cell": {"a": 5.46, "b": 13.506, "c": 5.561}, "sites": [["Sn", "8e", 0.0476, 0.1505, 0.4651], ["C", "4a", 0, 0, 0], ["O", "4c", 0.25, 0.25, 0.2504], ["N", "8e", 0.1231, 0.0665, 0.0874]], "relaxed_in": "r²SCAN", "starting_structure": "a calculated one from the Materials Cloud three-dimensional crystals database, as copied in the data set Massive Atomic Diversity"}, "ground_state": {"method": "r²SCAN", "program": "our DFT code", "energy_above_hull_meV_per_atom": 78, "magnetic_order": "none"}, "notes_on_the_results": {"notes": ["As the Fermi level rises through the gap, the defect's charge goes from +1 to −3. (+1/−3) lies 1.47 eV above the valence-band top and 0.52 eV below the conduction-band bottom. It takes more than one electron at once (negative U), and there the charge 0 lies 0.28 eV higher, −1 lies 0.04 eV higher and −2 lies 0.10 eV higher.", "Counting from the valence-band top, the study from r²SCAN's energies, in the same gap, has (+1/−3) at 1.43 eV.", "At a charge of +1, it has 2 O at 1.98 to 2.18 Å and 2 N at 2.09 to 2.30 Å, where Sn had 2 O at 2.11 to 2.35 Å and 2 N at 2.23 to 2.42 Å. At a charge of −3, it has 1 O at 2.18 Å, where Sn had 2 O at 2.11 to 2.35 Å and 2 N at 2.23 to 2.42 Å (of which 1 O is now 3.18 Å away and 2 N are now 3.19 to 3.51 Å away), and lies 1.0 Å off the site."], "on_the_method": {"known_error": "Twenty donors' levels were 0.13 eV from measured ones on average, but the eight deeper than 0.1 eV were 0.3 off and the worst 1.2."}}, "run_times": {"this_property": ["Our DFT code, r²SCAN single point (24 atoms, 24 k-points): 17 s on 4 vCPUs (AMD EPYC).", "Our DFT code, HSE06 single point with band energies (24 atoms, 24 k-points, bands at 3 k-points): 3.6 min on 16 vCPUs (AMD EPYC).", "Our DFT code, r²SCAN single point with band energies (24 atoms, 64 k-points, bands at 4 k-points): 27 s on 4 vCPUs (AMD EPYC).", "Our DFT code, r²SCAN DFPT Γ-point phonons, permittivity and Born charges with their ground state (24 atoms, 40 k-points, further k-points of its own for the field's response): 1.8 min on 16 vCPUs (AMD EPYC).", "Our DFT code, r²SCAN DFPT Γ-point phonons with their ground state (24 atoms, 168 k-points): 3.5 min on 16 vCPUs (AMD EPYC).", "pydefect, finite-size charge corrections, 29 runs: 2 to 7 s each on 4 vCPUs, summing to 86 s.", "Its runs, timed or not, include those on the perfect crystal, and the semilocal search for the defect's structures."]}}